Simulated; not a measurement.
{"formula": "SrGa4O7", "space_group": "C2/c", "property": "pair of antisites", "of": {"defect": "Ga and Sr on each other's sites", "charge": 0}, "method": {"name": "r²SCAN supercell, relaxed in a fixed cell", "program": "dft", "known_error": "It wasn't checked against measurement; in seven tests a larger cell changed it by up to 0.34 eV, and may change it by more where the two atoms aren't neighbours or leave their sites."}, "notes": ["Only the neutral defect was calculated, though in a crystal with a gap a charged one may cost less.", "An element's sites are numbered in the order in which the structure lists them.", "The remaining notes are on the crystal's structure and ground state.", "The gap in r²SCAN is typically 20 to 30% too narrow, by our tests."], "structure": {"cell": {"a": 13.488, "b": 9.214, "c": 5.712, "beta": 105.81}, "sites": [["Sr", "4e", 0, 0.1869, 0.25], ["Ga", "8f", 0.1195, 0.4396, 0.7595], ["Ga", "8f", 0.1684, 0.0881, 0.7971], ["O", "4e", 0, 0.4651, 0.25], ["O", "8f", 0.1163, 0.0456, 0.053], ["O", "8f", 0.1205, 0.2576, 0.6466], ["O", "8f", 0.1887, 0.4375, 0.0946]], "relaxed_in": "r²SCAN", "starting_structure": "a measured one from the Crystallography Open Database"}, "values": {"energy_to_exchange_two_nearby_atoms_eV": null}, "ground_state": {"method": "r²SCAN", "program": "dft", "energy_above_hull_meV_per_atom": 4, "magnetic_order": "none"}, "notes_on_the_results": {"notes": ["Its energy isn't settled. Of the 40 atoms over 5.0 Å away, it moves 1 by more than the 0.5 Å that is allowed. The largest such move is O's 0.50 Å, so the supercell may be too small for it, or the crystal unstable. In a supercell of 96 atoms that repeats every 10.8 Å, the calculation gave 3.80 eV for the exchange of Ga1–Sr (3.73 Å). A lone swap's energy in this crystal may be very different, so nothing here counts as a value. A learned potential (PET-OMat) gave DFT its first guess."]}, "run_times": {"this_property": ["The learned potential PET-OMat, relaxations of a supercell with an antisite pair (96 atoms, 5 defect positions): 99 s on 16 vCPUs (Intel Xeon).", "r²SCAN relaxation in a fixed cell, 4 runs (96 atoms, 5 k-points): from 3.9 min to 9.3 min (both of those: 10 steps) on 16 vCPUs (AMD EPYC), summing to 27 min.", "r²SCAN single point, 7 runs (96 atoms): from 2.0 min to 3.2 min (both of those: 5 k-points, spin-polarised) on 16 vCPUs, summing to 17 min.", "r²SCAN single point, 2 runs (24 atoms): 12 s (20 k-points) and 20 s (48 k-points) on 4 vCPUs (AMD EPYC).", "Together these used 12 vCPU-hours.", "Its runs, timed or not, include those on the perfect crystal."]}}